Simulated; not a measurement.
{"formula": "BaBi3", "space_group": "Pm-3m", "property": "phonon-limited electrical resistivity", "method": {"name": "An attempt at harmonic phonons and their coupling to the electrons by linear response in r²SCAN, without spin–orbit coupling", "program": "dft", "known_error": "In our tests, several metals that have been made had an imaginary phonon in PBEsol, and of the 48 that didn't, three had one in r²SCAN."}, "notes": ["The second relaxation and the linear response have no dispersion forces.", "The remaining notes are on the crystal's structure and ground state.", "A real form can lie above another if it is made at high pressure or temperature. DFT can also misrank two forms, as r²SCAN puts rutile above anatase, and hcp Co above bcc."], "caution": "The crystal's structure or ground state is in some doubt; see the notes after the results.", "values": {"resistivity_300K_microohm_cm": null}, "structure": {"cell": {"a": 5.108}, "sites": [["Ba", "1a", 0, 0, 0], ["Bi", "3c", 0, 0.5, 0.5]], "relaxed_in": "r²SCAN+rVV10", "starting_structure": "a calculated one from the Materials Project"}, "ground_state": {"method": "r²SCAN+rVV10", "program": "dft", "energy_above_hull_meV_per_atom": 47, "magnetic_order": "none"}, "notes_on_the_results": {"notes": ["No value is given. In r²SCAN it has an imaginary harmonic phonon, of 2.3i meV at q = (0.33, 0.33, 0) in the reciprocal axes of the cell that is given. The crystal may distort, or be held by its atoms' own motion, or the functional may be wrong. A mode this small can also come from too few k-points. In that phonon, Bi has 99% of the atoms' mean square displacement. Of the mean square motion between Bi and its nearest neighbours (Ba and Bi), 40% is along the bonds and the rest across them. For the linear response, the crystal was first relaxed again in r²SCAN, where its volume is 2.3% larger. Spin–orbit coupling is left out, which may matter with Bi.", "The remaining notes are on the crystal's structure and ground state.", "Another structure of this formula, one built by analogy with a form of BaSb₃, in space group C2/m, lies 27 meV per atom below the crystal."]}, "run_times": {"this_property": ["r²SCAN single point (4 atoms, 5×5×5 k-mesh): 4 s on 4 vCPUs (Intel Xeon 6975P-C).", "r²SCAN relaxation, 2 runs (4 atoms): 4 s (250 k-points, 4 steps) and 10 s (1,458 k-points, 3 steps) on 4 vCPUs.", "r²SCAN DFPT electron–phonon coupling with its ground state, Boltzmann resistivity and Eliashberg equations, stopped early after an imaginary phonon (4 atoms, 6×6×6 k-mesh, 3×3×3 q-mesh): 6.5 min on 16 vCPUs (AMD EPYC).", "Together these used 1.8 vCPU-hours."]}}